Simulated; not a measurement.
{"formula": "Sc4Pt2Zn5", "space_group": "P2/m", "property": "electric field gradients and quadrupole couplings", "method": {"name": "r²SCAN", "program": "dft", "known_error": "These runs use's own PAW data, which differ from the ground state's."}, "notes": ["The gradients are for atoms at rest. Vzz is the tensor's principal value of largest size. A coupling is the size of eQVzz/h, for the isotope's tabulated quadrupole moment Q (Stone, IAEA, INDC(NDS)-0833, 2021). A site's number counts its element's sites in the structure's order.", "Spin–orbit coupling is left out, which can move the gradients at and beside Pt. In our tests it moved some heavy elements' by next to nothing, and Bi's in Bi₂Se₃ by over half.", "We haven't compared a gradient at Pt with measurement, so the known error doesn't cover it."], "caution": "Some of these results are doubtful; see the notes after them.", "structure": {"cell": {"a": 6.837, "b": 3.215, "c": 9.098, "beta": 93.1}, "sites": [["Sc", "2m", 0.2499, 0, 0.5472], ["Sc", "2m", 0.3323, 0, 0.1254], ["Pt", "2n", 0.4349, 0.5, 0.3507], ["Zn", "1b", 0, 0.5, 0], ["Zn", "2n", 0.0512, 0.5, 0.2959], ["Zn", "2n", 0.2915, 0.5, 0.8419]], "relaxed_in": "r²SCAN", "starting_structure": "a guess, made by putting other elements into a known structure and scaling its cell"}, "values": {"sites": {"Sc1": {"Vzz_1e21_V_per_m2": 1.17, "asymmetry": 0.57, "isotope": "45Sc", "quadrupole_coupling_size_MHz": 6.25, "highest_NQR_line_MHz": 1.29}, "Sc2": {"Vzz_1e21_V_per_m2": 3.62, "asymmetry": 0.14, "isotope": "45Sc", "quadrupole_coupling_size_MHz": 19.3, "highest_NQR_line_MHz": 4.12}, "Pt": {"Vzz_1e21_V_per_m2": 32.1, "asymmetry": 0.28, "Vzz_axis": "along b"}, "Zn1": {"Vzz_1e21_V_per_m2": 8.55, "asymmetry": 0.72, "isotope": "67Zn", "quadrupole_coupling_size_MHz": 25.2, "highest_NQR_line_MHz": 6.99}, "Zn2": {"Vzz_1e21_V_per_m2": 6.53, "asymmetry": 0.94, "isotope": "67Zn", "quadrupole_coupling_size_MHz": 19.3, "highest_NQR_line_MHz": 5.14}, "Zn3": {"Vzz_1e21_V_per_m2": 6.86, "asymmetry": 0.77, "isotope": "67Zn", "quadrupole_coupling_size_MHz": 20.2, "highest_NQR_line_MHz": 5.56}}}, "ground_state": {"method": "r²SCAN", "program": "dft", "energy_above_hull_meV_per_atom": 120, "magnetic_order": "none"}, "notes_on_the_results": {"notes": ["By Löwdin's projections in the DFT code, Pt's d orbitals hold 9.06 electrons, and dxy + dx²−y² − (dxz + dyz)/2 − dz² is −0.01, with z along the axis of Vzz. These counts move charge from anions to cations, so they compare only between sites with like neighbours, and to about 0.03 electron. A positive imbalance makes Vzz more positive, but uneven p orbitals, which aren't counted, often outweigh it.", "The gradient at Pt is what is left of large parts that cancel.", "At Sc1, Sc2, Zn1, Zn2 and Zn3, a coarser mesh of k-points may change the gradient by up to a quarter, or by 0.04 × 10²¹ V/m² where it is small.", "Where the asymmetry is near 1, Vzz's sign and axis say little."]}, "run_times": {"this_property": ["r²SCAN single point with electric field gradients (11 atoms, 980 k-points): 79 s on 4 vCPUs (Intel Xeon).", "r²SCAN single point with electric field gradients on a coarser k-mesh as a check (11 atoms, 440 k-points): 36 s on 4 vCPUs (Intel Xeon).", "r²SCAN single point (11 atoms, 440 k-points): 19 s on 16 vCPUs (AMD EPYC).", "Together these used 13 vCPU-minutes."]}}